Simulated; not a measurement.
{"formula": "(NH4)2CrF5·6H2O", "space_group": "P-3c1", "property": "electric field gradients and quadrupole couplings", "method": {"name": "r²SCAN+U+rVV10 (U = 1 eV on Cr)", "program": "dft", "known_error": "In our tests on 74 crystals, none a known magnet or with a U, 83 quadrupole couplings lay typically 10% from the measured ones, but small ones can be far off, and in four salts with nearly degenerate d orbitals Fe's Mössbauer splittings were mostly 1.6 to 3 times too large."}, "notes": ["The gradients are for atoms at rest. Vzz is the tensor's principal value of largest size. A coupling is the size of eQVzz/h, for the isotope's tabulated quadrupole moment Q (Stone, IAEA, INDC(NDS)-0833, 2021). A site's number counts its element's sites in the structure's order.", "The gradients are those of the magnetic state, whose order, uneven filling of the orbitals or slight distortion can give a site a gradient or an asymmetry that the structure's symmetry forbids. Where it makes a site's atoms differ, the largest is given. An NQR line leaves out the hyperfine field of that order, which would split it.", "Our tests had no ²H, and no ¹⁴N in a molecule. Where water or a CH₃, NH₃ or NH₄ group turns, a measured coupling is an average, and can be far smaller.", "The remaining notes are on the crystal's structure and ground state.", "In our tests on oxides, the gap in r²SCAN with a U missed measured ones by 0.5 eV on average, and was about as often too wide as too narrow.", "r²SCAN+U+rVV10 can choose the wrong magnetic order, or give one to a crystal that really has none."], "caution": "The crystal's structure or ground state is in some doubt; see the notes after the results.", "values": {"sites": {"N": {"Vzz_1e21_V_per_m2": 0.111, "asymmetry": 0.01, "Vzz_axis": "along c (towards a neighbouring H)", "isotope": "14N", "quadrupole_coupling_size_MHz": 0.055, "highest_NQR_line_MHz": 0.041}, "H1": {"Vzz_1e21_V_per_m2": 2.69, "asymmetry": 0.0, "isotope": "2H", "quadrupole_coupling_size_MHz": 0.186, "highest_NQR_line_MHz": 0.139}, "H2": {"Vzz_1e21_V_per_m2": 2.45, "asymmetry": 0.16, "isotope": "2H", "quadrupole_coupling_size_MHz": 0.169, "highest_NQR_line_MHz": 0.134}, "H3": {"Vzz_1e21_V_per_m2": 2.66, "asymmetry": 0.14, "isotope": "2H", "quadrupole_coupling_size_MHz": 0.183, "highest_NQR_line_MHz": 0.144}, "H4": {"Vzz_1e21_V_per_m2": 2.56, "asymmetry": 0.02, "isotope": "2H", "quadrupole_coupling_size_MHz": 0.177, "highest_NQR_line_MHz": 0.133}, "Cr": {"Vzz_1e21_V_per_m2": 0.58, "asymmetry": 0.0, "isotope": "53Cr", "quadrupole_coupling_size_MHz": 2.09, "highest_NQR_line_MHz": 1.05}, "O": {"Vzz_1e21_V_per_m2": -11.6, "asymmetry": 0.55, "isotope": "17O", "quadrupole_coupling_size_MHz": 7.19, "highest_NQR_line_MHz": 2.05}, "F1": {"Vzz_1e21_V_per_m2": -2.1, "asymmetry": 0.0}, "F2": {"Vzz_1e21_V_per_m2": 4.11, "asymmetry": 0.07}}}, "structure": {"cell": {"a": 6.799, "c": 13.342}, "sites": [["N", "4d", "1/3", "2/3", 0.1744], ["H", "4d", "1/3", "2/3", 0.0971], ["H", "12g", 0.115, 0.2564, 0.3452], ["H", "12g", 0.176, 0.4189, 0.9389], ["H", "12g", 0.2059, 0.5109, 0.2003], ["Cr", "2b", 0, 0, 0], ["O", "12g", 0.0744, 0.2631, 0.9116], ["F", "4d", "1/3", "2/3", 0.4701], ["F", "6f", 0.2683, 0, 0.25]], "relaxed_in": "r²SCAN+U+rVV10 (U = 1 eV on Cr)", "starting_structure": "a measured one from the Crystallography Open Database"}, "ground_state": {"method": "r²SCAN+U+rVV10", "program": "dft", "energy_above_hull_meV_per_atom": 4, "magnetic_order": "ferromagnetic", "kind_of_order_is_decided_in_this_method": false}, "notes_on_the_results": {"notes": ["By Löwdin's projections, N's p orbital along the axis of Vzz holds 1.42 electrons, and the two across it 1.42 each on average. These counts move charge from anions to cations, so they compare only between sites with like neighbours, and to about 0.03 electron. In our tests an imbalance of under 0.2 electron followed the gradient poorly.", "The remaining notes are on the crystal's structure and ground state.", "Its volume ends 5% smaller than in the measured structure from which it began. The calculation leaves out thermal and zero-point expansion.", "The crystal's relaxation began in space group C2/c with 68 atoms in the primitive cell, and ended within 0.03 Å of the higher symmetry of space group P-3c1.", "The magnetic order is undecided, since the lowest states are too close to rank with confidence."]}, "run_times": {"this_property": ["r²SCAN+U+rVV10 single point with electric field gradients (68 atoms, 96 k-points, spin-polarised): 75 s on 16 vCPUs (AMD EPYC).", "r²SCAN+U+rVV10 single point (68 atoms, 96 k-points, spin-polarised): 2.8 min on 16 vCPUs (Intel Xeon).", "Together these used 65 vCPU-minutes."]}}